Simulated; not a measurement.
{"property": "binding of a point defect to a dislocation", "host": "SiC", "host_structure": "zinc-blende", "dislocation": "30° Shockley partial", "burgers_vector": "1/6⟨112⟩, 1.78 Å long", "line": "⟨110⟩", "glide_plane": "{111}", "core": "Si core", "form": "glide set, with its core atoms paired along the line", "defect": "Cl in place of C", "series": ["Substitutes for C, and its vacancy, at the 30° Shockley partial (Si core) in 3C-SiC, by defect", "Cl in place of C at the dislocations of 3C-SiC, by dislocation"], "definition": "The defect's energy in the perfect crystal less that at its best place found at the core, each over the same cell without it, so that a positive value means attraction. The defect is defined by the atoms added and removed, and may take any shape. The main value has the Fermi level at the middle of each method's own gap, and on each side the charge that HSE06 makes stable there, among those found. The cores' own bands keep their filling.", "cell": "A periodic cell of 576 atoms, 12.3 Å long along the line, has two straight dislocations of opposite sign, joined by a ribbon of intrinsic stacking fault. Each lies 15 Å from the nearest other, and the cell was strained to cancel its mean stress, except along the line. The two cores are chemically unlike. One dislocation takes the defect.", "method": "Plane-wave PAW DFT in our DFT code, at 0 K, with no vibrations or spin–orbit coupling. Every run has a cutoff of 330 eV (the middle of its fade, and below the program's default for many elements) and Gaussian smearing of 0.01 eV. r²SCAN relaxed the structures, at its own lattice. The values in HSE06 and a dielectric-dependent r²SCAN hybrid (15.3% exact exchange, which is 1/ε∞ in r²SCAN) are single points on those. Each supercell's energy follows our DFT code's search for lower electronic states, magnetic ones included. The reference is a perfect supercell of 576 atoms with the same length along the line. Forces are under 0.02 eV/Å, at the k-point (¼, ¼, ¼). Charged cells have Kumagai and Oba's correction, with r²SCAN's static permittivity (a mean of 9.8), and the two cells are aligned by the potential at the atoms farthest from the cores. A charge counts only where our own test finds its carriers bound to the defect, and not spread through the cell or along a core. A carrier that only a hybrid's own relaxation would trap is missed.", "search": "At the core the learned potential PET-MAD made 66 relaxations, from unlike sites and from random leaps. At each charge of the main search another learned potential relaxed 45 starts. DFT relaxed 16 structures: the lowest of those and some sites picked for their strain or bonding, and at other charges its own lowest and some with a bond opened. The perfect crystal was searched likewise, with 4 in DFT.", "known_errors": "This kind of calculation missed its small check against measurements. In Si, r²SCAN binds neutral O 44% and neutral B 90% more strongly than measured, and neutral Au 53% more weakly, though measurements average over sites. A weaker check of sites, mostly against images of nitride alloys, passed with 9 of 10: in eight cases in GaN, AlN and diamond (four from one experiment) r²SCAN puts the solute on the observed side of the core, as its size alone would, and in GaN it picks the dislocation that gathers more Al, but not the one that gathers more Mg. Binding energies in other hosts, and the charge levels, are unchecked. In 15 repeats, a cell with 1.8 times the atoms changed r²SCAN's binding by 0.025 eV (3%) on average, and by up to 0.08 eV (20%) for a charged dopant in GaAs. In 5, a longer line changed it by 0.016 eV (1%) on average. In 29 random cases, two searches from different seeds, one twice as wide and neither with exchanges of atoms, gave main values within 0.05 eV in 25. For a vacancy and an interstitial in SiC they differed by 0.6 and 0.7 eV (19 and 66%). In 6 cases the energy at some charge differed by over 0.1 eV, so the other charges and the levels are less sure. On 67 bindings in 14 semiconductors, r²SCAN in VASP differed by 0.024 eV (2%) on average, and at most by 0.18 eV (43%), for Cu in InP. That leaves out five in which VASP ended in another spin state, and those in which it gave no value. In 58 tests of r²SCAN, PBEsol and RPBE on small cells, these settings gave forces within 0.5% of those at 600 eV with the default cores.", "charge": {"at_the_core": 3, "in_the_perfect_crystal": 3}, "binding_energy_eV": {"r²SCAN": 1.03, "HSE06": 1.0, "dielectric-dependent r²SCAN hybrid": 1.04}, "agreement": "All find attraction. They span 0.04 eV, or 4% of their mean size.", "by_charge": {"+3": {"r²SCAN at the core": "4 Si at 2.22–2.49 Å, 0.0 μB", "r²SCAN in the perfect crystal": "4 Si at 2.29 Å, 0.0 μB", "binding_eV": {"r²SCAN": 1.03, "HSE06": 1.0}}, "+2": {"r²SCAN at the core": "4 Si at 2.20–2.49 Å, 1.0 μB", "r²SCAN in the perfect crystal": "4 Si at 2.31 Å, 1.0 μB", "binding_eV": {"r²SCAN": 0.91, "HSE06": 0.87}}, "+1": {"r²SCAN at the core": "4 Si at 2.20–2.53 Å, 0.0 μB", "r²SCAN in the perfect crystal": "4 Si at 2.32–2.33 Å, 0.0 μB", "binding_eV": {"r²SCAN": 0.78, "HSE06": 0.75}}, "0": {"r²SCAN at the core": "leaves electrons in a band", "r²SCAN in the perfect crystal": "leaves electrons in a band"}, "−1": {"r²SCAN at the core": "leaves electrons in a band", "r²SCAN in the perfect crystal": "not calculated"}}, "charge_levels": {"about": "Transitions between the charges that count, in eV above the perfect crystal's valence edge, so with no shallow, hydrogen-like ones. HSE06 has only the charges that r²SCAN makes stable, or nearly so, in or near its gap, at the core or in the crystal. The core's are given only within the window in which the clean core stays neutral, as judged by the clean array's bands and by opening a bond to trap two carriers.", "r²SCAN": {"crystal's_gap": 1.72, "in_the_perfect_crystal": {"+3/+2": 0.97, "+2/+1": 1.29}, "window": [0.49, 1.72], "at_the_core": {"+3/+2": 1.09, "+2/+1": 1.42}, "binding_eV_with_the_Fermi_level_at_the_window's_ends": [1.03, 0.78]}, "HSE06": {"crystal's_gap": 2.23, "in_the_perfect_crystal": {"+3/+2": 1.43, "+2/+1": 1.76}, "window": [0.77, 2.23], "at_the_core": {"+3/+2": 1.56, "+2/+1": 1.88}, "binding_eV_with_the_Fermi_level_at_the_window's_ends": [1.0, 0.75]}}, "by_place": {"about": "r²SCAN's binding at each unlike place that it relaxed, with the charge +1 there and in the perfect crystal.", "columns": ["x from the core's middle (Å)", "y", "the clean site's volume (% over the crystal's)", "nearest atoms", "binding (eV)"], "rows": [[-0.3, -2.6, 6.6, "4 Si at 2.20–2.53 Å", 0.78], [-0.3, -2.7, 6.5, "4 Si at 2.21–2.53 Å", 0.75], [-3.1, -2.8, 2.6, "4 Si at 2.26–2.49 Å", 0.47], [-1.4, -0.2, 5.5, "4 Si at 2.21–2.53 Å", 0.19], [6.8, -7.8, 0.2, "4 Si at 2.31–2.36 Å", -0.02, "between the dislocations"], [1.6, -0.2, 6.8, "4 Si at 2.22–2.64 Å", -0.18], [0.1, 2.4, -3.0, "4 Si at 2.20–2.56 Å", -0.71]]}, "structures_in_r²SCAN": {"about": "Of the main states. Atoms are given in Å from the guest, with z along the line, and at the core y normal to {111}. The crystal's nearest neighbours are 1.89 Å apart. A Löwdin charge depends on its basis, and suits only a comparison of the two places.", "clean_core": {"period_ang": 6.16, "in_6.16_ang_of_line": {"rings_of_3_4_5_or_7_atoms": {"5": 3}, "atoms_without_their_four_usual_neighbours": {"Si bonded to 3 C and 1 Si": 2}}, "shortest_and_longest_bonds_ang": {"Si–C": [1.84, 2.0], "Si–Si": [2.37, 2.37]}, "least_and_greatest_bond_angle_deg": [91, 124]}, "at_the_core": {"ang_from_the_core's_middle": 2.7, "side": "away from the extra half-plane (stretched)", "clean_site's_Voronoi_volume_percent_over_the_crystal's": 6.6, "clean_site's_neighbours": {"Si": 4}, "electron's_potential_energy_at_the_clean_site_over_the_far_atoms'_eV": -0.35, "nearest_atoms": "4 Si at 2.22–2.49 Å", "ang_off_its_site": 0.03, "host_atoms_that_moved_over_0.3_bonds": 0, "Lowdin_charge_e": 0.08, "moment_added_to_the_cell_muB": 0.0, "charge_correction_eV": 0.84, "atoms": ["Cl 0.00 0.00 0.00", "Si -1.15 0.71 1.76", "Si -0.04 -2.35 0.11", "Si 2.27 0.67 0.42", "Si -1.29 0.70 -2.01", "C -1.16 2.47 1.20", "C 2.73 -0.10 -1.19", "C -0.04 -0.03 -3.07", "C 0.87 -2.62 -1.43", "C -0.03 -0.03 3.12", "C -2.79 -0.08 1.46", "C -1.85 -2.62 0.02", "C 0.88 -2.63 1.68", "C 2.12 2.46 0.66", "C -2.86 -0.09 -1.65", "Si 1.81 0.59 -2.73", "Si 0.43 3.27 0.56", "C 2.77 -0.11 1.95"]}, "in_the_perfect_crystal": {"nearest_atoms": "4 Si at 2.29 Å", "ang_off_its_site": 0.0, "host_atoms_that_moved_over_0.3_bonds": 0, "Lowdin_charge_e": 0.15, "moment_added_to_the_cell_muB": 0.0, "charge_correction_eV": 0.86, "atoms": ["Cl 0.00 0.00 0.00", "Si -1.08 0.77 -1.86", "Si -1.08 0.77 1.86", "Si 0.00 -2.29 0.00", "Si 2.16 0.77 0.00", "C 0.00 0.00 3.10", "C 0.00 0.00 -3.10", "C 2.69 0.00 1.56", "C 0.90 -2.54 1.56", "C 2.69 0.00 -1.56", "C 0.90 -2.54 -1.56", "C 1.79 2.54 0.00", "C -1.80 -2.54 0.00", "C -2.70 0.00 -1.55", "C -0.90 2.54 1.55", "C -2.70 0.00 1.55", "C -0.90 2.54 -1.55"]}}, "run_times": ["r²SCAN relaxation of the host alone in the dipole's cell, with a search for lower electronic states, in our DFT code (576 atoms): 290 s on 16 vCPUs (AMD EPYC).", "a search of a defect's sites and shapes, with the learned potential PET-MAD, 2 runs (576 atoms): 258 to 458 s each on 16 vCPUs (AMD EPYC, Intel Xeon).", "r²SCAN relaxation of the defect in the dipole's cell, with a search for lower electronic states, in our DFT code, 16 runs (576 atoms): 19 to 45 s each on one H100.", "relaxations with a learned potential, and not DFT, 10 runs (576 atoms): 4 to 12 s each on one shared H100.", "r²SCAN relaxation of the host after the guest has left, in the dipole's cell, with a search for lower electronic states, in our DFT code (576 atoms): 28 s on one H100.", "HSE06 single point of the defect in the dipole's cell, with a search for lower electronic states, in our DFT code, 3 runs (576 atoms): 30 to 44 s each on one H100.", "HSE06 single point of the host alone in the dipole's cell, with a search for lower electronic states, in our DFT code (576 atoms): 27 s on one H200.", "r²SCAN relaxation of carriers that the clean core traps, in the dipole's cell, with a search for lower electronic states, in our DFT code, 2 runs (576 atoms): 298 to 303 s each on 16 vCPUs (AMD EPYC).", "HSE06 single point of carriers that the clean core traps, in the dipole's cell, with a search for lower electronic states, in our DFT code (576 atoms): 28 s on one H200.", "dielectric-dependent r²SCAN hybrid single point of the defect in the dipole's cell, with a search for lower electronic states, in our DFT code (576 atoms): 43 s on one H100.", "dielectric-dependent r²SCAN hybrid single point of the host alone in the dipole's cell, with a search for lower electronic states, in our DFT code (576 atoms): 38 s on one H200.", "r²SCAN relaxation of the host alone in the perfect supercell, with a search for lower electronic states, in our DFT code (576 atoms): 245 s on 16 vCPUs (AMD EPYC).", "r²SCAN relaxation of the defect in the perfect supercell, with a search for lower electronic states, in our DFT code, 4 runs (576 atoms): 19 to 36 s each on one H100.", "HSE06 single point of the defect in the perfect supercell, with a search for lower electronic states, in our DFT code, 3 runs (576 atoms): 30 to 31 s each on one H100.", "HSE06 single point of the host alone in the perfect supercell, with a search for lower electronic states, in our DFT code (576 atoms): 29 s on one H200.", "dielectric-dependent r²SCAN hybrid single point of the defect in the perfect supercell, with a search for lower electronic states, in our DFT code (576 atoms): 39 s on one H100.", "dielectric-dependent r²SCAN hybrid single point of the host alone in the perfect supercell, with a search for lower electronic states, in our DFT code (576 atoms): 36 s on one H200."]}